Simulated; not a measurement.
{"formula": "Na4SeO5", "space_group": "P-1", "property": "relaxed structure and formation energy", "method": {"name": "r²SCAN", "program": "dft", "known_error": "On oxides and halides in our tests, it missed measured formation enthalpies by 0.07 eV per atom and volumes by 1% on average. Its competing phases and elements may have used any of our builds. Put on one zero, their energies agreed within 0.13 meV per atom in nine of ten, but about one magnetic run in fifty ended in another state."}, "notes": ["A learned potential took the relaxation's first steps, and DFT finished it. No distortion of lower symmetry was looked for, except any that an order of spins or orbitals brings, so the crystal may be unstable against one.", "The hull is built from a list of measured and predicted phases of these elements, in the same method. Most of those were relaxed by a learned potential and then loosely by DFT, which in a few left the potential's cell as it was.", "A label such as Na1 counts that element's sites, in the structure's order.", "The formation energy is relative to bcc Na, trigonal Se and O₂ molecules.", "The relaxed crystal is itself among the listed phases, one from the Materials Project.", "The gap in r²SCAN is typically 20 to 30% too narrow, by our tests."], "values": {"formation_energy_eV_per_atom": -1.486, "energy_above_hull_meV_per_atom": 0, "cohesive_energy_eV_per_atom": 3.59, "band_gap_eV": 2.11, "gap_is_direct": false, "least_direct_gap_eV": 2.17, "density_g_per_cm3": 3.45, "volume_Å3_per_atom": 12.08, "magnetic_order": "none", "dimensions_of_bonding": 3, "is_polar": false, "nearest_neighbours_Å": {"Se–O": 1.71, "Na–O": 2.25}, "neighbours": {"Na1 and Na2": "6 O (4 at 2.28 to 2.41 and 2 at 2.71 to 2.85 Å) [NaO₆ octahedron, uneven bonds, angles 72 to 108°]", "Na3 and Na7": "6 O at 2.27 to 2.55 Å", "Na4, Na5 and Na6": "6 O at 2.26 to 2.76 Å", "Na8": "6 O (5 at 2.25 to 2.43 and 1 at 2.84 Å) [1 more O at 3.40 Å]", "Na9": "6 O at 2.30 to 2.39 Å", "Se1 and Se2": "5 O at 1.71 to 1.81 Å [SeO₅ square pyramid]", "O1, O2, O4, O5 and O7": "1 Se at 1.71 to 1.79 Å and 5 Na at 2.28 to 2.71 Å", "O3, O8 and O10": "1 Se at 1.77 to 1.81 Å and 5 Na (4 at 2.26 to 2.43 and 1 at 2.76 to 2.85 Å)", "O6 and O9": "1 Se at 1.75 to 1.76 Å and 4 Na at 2.25 to 2.42 Å"}, "shortest_distances_of_other_pairs_Å": {"Na–Se": 2.99, "Na–Na": 3.08}, "lowest_mixture_of_other_formulas": [{"formula": "Na12(SeO6)(SeO4)3", "space_group": "Pnma", "share_of_atoms": 0.85, "formation_energy_eV_per_atom": -1.485, "structure_is_from": "the Materials Project"}, {"formula": "Na2O", "space_group": "Fm-3m", "share_of_atoms": 0.15, "formation_energy_eV_per_atom": -1.356, "structure_is_from": "the Materials Project"}], "energy_above_that_mixture_meV_per_atom": -20}, "structure": {"cell": {"a": 5.561, "b": 9.82, "c": 9.828, "alpha": 113.35, "beta": 96.34, "gamma": 95.92}, "sites": [["Na", "1a", 0, 0, 0], ["Na", "1h", 0.5, 0.5, 0.5], ["Na", "2i", 0.0015, 0.3982, 0.6009], ["Na", "2i", 0.0064, 0.8083, 0.2002], ["Na", "2i", 0.2372, 0.5497, 0.9358], ["Na", "2i", 0.2482, 0.9422, 0.5432], ["Na", "2i", 0.2687, 0.3581, 0.1544], ["Na", "2i", 0.2791, 0.1643, 0.3622], ["Na", "2i", 0.4949, 0.9009, 0.0956], ["Se", "2i", 0.2139, 0.7797, 0.755], ["Se", "2i", 0.484, 0.2952, 0.7335], ["O", "2i", 0.0523, 0.3511, 0.3422], ["O", "2i", 0.1186, 0.9464, 0.7719], ["O", "2i", 0.1355, 0.7738, 0.9263], ["O", "2i", 0.208, 0.6088, 0.1907], ["O", "2i", 0.2097, 0.1906, 0.6035], ["O", "2i", 0.3257, 0.7288, 0.5839], ["O", "2i", 0.3825, 0.318, 0.8982], ["O", "2i", 0.4001, 0.8773, 0.3167], ["O", "2i", 0.412, 0.4539, 0.7081], ["O", "2i", 0.4773, 0.157, 0.1521]], "relaxed_in": "r²SCAN", "before_relaxation": {"source": "a calculated one from the Materials Project", "space_group": "P-1", "cell": {"a": 5.545, "b": 9.793, "c": 9.798, "alpha": 113.33, "beta": 96.32, "gamma": 95.92}, "sites": [["Na", "1a", 0, 0, 0], ["Na", "1h", 0.5, 0.5, 0.5], ["Na", "2i", 0.0021, 0.3988, 0.6007], ["Na", "2i", 0.0064, 0.809, 0.1994], ["Na", "2i", 0.2368, 0.5488, 0.9357], ["Na", "2i", 0.2473, 0.942, 0.5423], ["Na", "2i", 0.2685, 0.3575, 0.1531], ["Na", "2i", 0.2791, 0.1631, 0.3619], ["Na", "2i", 0.4969, 0.9003, 0.0952], ["Se", "2i", 0.2142, 0.7799, 0.7551], ["Se", "2i", 0.4841, 0.2952, 0.7332], ["O", "2i", 0.054, 0.3511, 0.3425], ["O", "2i", 0.1183, 0.9476, 0.772], ["O", "2i", 0.136, 0.7739, 0.927], ["O", "2i", 0.2064, 0.6086, 0.1909], ["O", "2i", 0.2085, 0.1906, 0.6029], ["O", "2i", 0.3261, 0.7286, 0.5829], ["O", "2i", 0.3822, 0.3184, 0.8993], ["O", "2i", 0.4003, 0.8783, 0.3166], ["O", "2i", 0.4117, 0.4553, 0.7086], ["O", "2i", 0.4755, 0.156, 0.152]]}}, "notes_on_the_results": {"notes": ["Through its 6 O, each Na shares edges with 8 to 10 Na and 0 to 3 Se, and corners with 4 to 6 Na (Na–O–Na 144 to 170°) and 0 to 6 Se. Through its 5 O, each Se shares edges with 8 Na, and corners with 8 Na.", "Learned potentials relaxed some other structures of this formula and put them higher, and DFT didn't calculate them, so one may still be lower. Of those with another symmetry than this one, the nearest is in space group C2/c, and is estimated to lie about 25 meV per atom higher.", "No moments survive from a start with parallel spins.", "The band gap is indirect, from a point near k = (−0.53, 0.15, 0.28) to Γ. The least direct gap lies at Γ. Here k is in the reciprocal axes of the conventional cell."]}, "run_times": {"relaxation_and_ground_state": ["The learned potential PET-MAD, first guess at the structure, which DFT may not use (40 atoms): 19 s on 4 vCPUs (AMD EPYC).", "r²SCAN single point (40 atoms, 24 k-points, spin-polarised): 59 s on 4 vCPUs (Intel Xeon 6975P-C).", "r²SCAN single point (40 atoms, 96 k-points): 28 s on 16 vCPUs (Intel Xeon).", "r²SCAN relaxation (40 atoms, 24 k-points, 4 steps): 50 s on 4 vCPUs (Intel Xeon 6975P-C).", "r²SCAN single point with band energies (40 atoms, 24 k-points, bands at 69 k-points): 26 s on 16 vCPUs (AMD EPYC).", "r²SCAN single point with band energies (40 atoms, 24 k-points, bands at 22 k-points): 3 s on one H100 GPU.", "Together these used 23 vCPU-minutes and 3 s of an H100."]}}